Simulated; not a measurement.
{"formula": "TiCrSb", "space_group": "Pnma", "property": "Bader charges", "method": {"name": "r²SCAN, with Bader's analysis of the density", "program": "our DFT code", "known_error": "In our tests on over 100 crystals, our DFT code's and VASP's mean charges of an element differed by 0.01 e in the median, and by about 0.3 e at most, in perchlorates, where our DFT code's match a calculation with all the electrons."}, "notes": ["A Bader charge is not an oxidation state: in a salt it's usually smaller, and in an alloy it also counts how the atoms share the space.", "Our own script averages the atoms' charges, and gives any maximum of the density on a bond between two like atoms of a non-metal or metalloid to those atoms.", "Electrons between the atoms, as in an electride, count as an atom's unless the density has a maximum there.", "The values leave out spin–orbit coupling.", "The remaining notes are on the crystal's structure and ground state.", "r²SCAN puts the magnetic metals Cr, Fe and Co too low in energy beside many of their compounds, so one that has been made can seem unstable, most of all where that element is among its competing phases.", "r²SCAN can give a metal moments that are too large, or that the real one lacks, and can choose the wrong order.", "r²SCAN's large moments on Cr made several metals' volumes over 5% too large in our tests."], "values": {"mean_charges_e": {"Ti": 1.17, "Cr": 0.37, "Sb": -1.54}, "mean_basin_volumes_Å3": {"Ti": 12.7, "Cr": 14.2, "Sb": 28.0}}, "structure": {"cell": {"a": 6.694, "b": 4.008, "c": 8.18}, "sites": [["Ti", "4c", 0.0457, 0.25, 0.1861], ["Cr", "4c", 0.133, 0.25, 0.5591], ["Sb", "4c", 0.2404, 0.25, 0.8717]], "relaxed_in": "r²SCAN", "starting_structure": "a guess, made by putting other elements into a known structure and scaling its cell"}, "ground_state": {"method": "r²SCAN", "program": "our DFT code", "energy_above_hull_meV_per_atom": 115, "magnetic_order": "antiferromagnetic"}, "run_times": {"this_property": ["Our DFT code, r²SCAN single point with Bader charges (12 atoms, 400 k-points, spin-polarised): 82 s on 16 vCPUs (AMD EPYC)."]}}